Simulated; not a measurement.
{"formula": "BaBiIO6", "space_group": "P312", "property": "elastic stiffness", "method": {"name": "r²SCAN, from the stresses under strains of about 1% with the atoms relaxed, at 0 K", "program": "dft", "known_error": "In our tests of r²SCAN on semiconductors and insulators without moments, the bulk modulus was typically 6% from the measured one (167 crystals), and the shear modulus 4%, mostly too high (57)."}, "notes": ["The constants are the independent ones, in Voigt's notation, with x along a and y in the plane of a and b.", "The first three moduli are a polycrystal's, as Hill's means of Reuss's and Voigt's bounds, and they give the sound speeds and the Debye temperature. The hydrostatic bulk modulus is a single crystal's, in the limit of zero pressure. The minimum conductivity is Cahill's estimate of what vibrations alone would carry in the same solid fully disordered, at high temperature, and isn't the crystal's.", "An elastically stable crystal can still have unstable vibrations.", "The values leave out spin–orbit coupling.", "The remaining notes are on the crystal's structure and ground state.", "With spin–orbit coupling a gap in r²SCAN is usually too narrow, so it needn't be nearer the real one than the gap without."], "values": {"bulk_modulus_GPa": 72.4, "shear_modulus_GPa": 22.1, "young_modulus_GPa": 60.1, "poisson_ratio": 0.36, "elastically_stable": true, "elastic_constants_GPa": {"C11": 142, "C12": 111, "C13": 42.2, "C33": 68.5, "C44": 26.9, "C15": -5.0}, "density_g_per_cm3": 6.01, "hydrostatic_bulk_modulus_GPa": 62.2, "bulk_modulus_bounds_GPa": [62.2, 82.7], "shear_modulus_bounds_GPa": [19.8, 24.4], "universal_anisotropy_index": 1.5, "bulk_over_shear_modulus": 3.28, "young_moduli_along_x_y_z_GPa": [51.1, 51.1, 54.4], "linear_compressibilities_along_x_y_z_per_TPa": [1.91, 1.91, 12.2], "longitudinal_sound_speed_km_per_s": 4.12, "transverse_sound_speed_km_per_s": 1.92, "mean_sound_speed_km_per_s": 2.16, "debye_temperature_K": 248, "minimum_lattice_thermal_conductivity_W_per_m_K": 0.66}, "structure": {"cell": {"a": 5.776, "c": 5.441}, "sites": [["Ba", "1a", 0, 0, 0], ["Bi", "1d", "1/3", "2/3", 0.5], ["I", "1f", "2/3", "1/3", 0.5], ["O", "6l", 0.4042, 0.0593, 0.6995]], "relaxed_in": "r²SCAN", "starting_structure": "a calculated one from the Alexandria database"}, "ground_state": {"method": "r²SCAN", "program": "dft", "energy_above_hull_meV_per_atom": 32, "magnetic_order": "none"}, "notes_on_the_results": {"notes": ["The remaining notes are on the crystal's structure and ground state.", "Without spin–orbit coupling, a wide gap in r²SCAN of an oxide of Bi is typically within about 10% of the measured edge of absorption."]}, "run_times": {"this_property": ["r²SCAN relaxation in a fixed cell for the elastic constants, 4 runs (9 atoms, 150 k-points): from 19 s (6 steps) to 30 s (7 steps) on 16 vCPUs (Intel Xeon), summing to 1.8 min.", "r²SCAN relaxation in a fixed cell for the elastic constants (9 atoms, 150 k-points, 1 step): 16 s on 4 vCPUs (Intel Xeon).", "Together these used 29 vCPU-minutes."]}}